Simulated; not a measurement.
{"film": "amorphous In–Ga–Zn oxide (In:Ga:Zn = 3:1:2)", "defect": "an oxygen vacancy", "method": "Plane-wave PAW DFT in VASP 6.6.1, with the potentials In_d, Ga_d_GW, Zn, O and H, at 450 eV, in a periodic amorphous cell of about 72 metal atoms, made self-consistent at the one k-point (¼, ¼, ¼). Each run begins with a rough one in PBEsol, which in a charged cell gives a BRMIX warning, as it starts from neutral atoms. Every run is a single point at a structure that r²SCAN relaxed in our DFT code, in a cell that a learned potential had quenched. A defect's structure is a minimum from a search about one site. It needn't be the lowest there, nor its charge the stable one. The cell has one defect for about 100 O, and a uniform background cancels any charge. Its O are matched to the perfect film's by the least movement, which also names any vacant site, and a distance from the defect is from the nearest of that site and its H. The O K edge is the absorption of X-rays by one O's 1s electron, in the dipole approximation, as the mean of three polarisations. The cell is made self-consistent, without spin, with a whole 1s electron or half of one taken from that O and from the cell, in the meta-GGA r²SCAN or LAK. With that density held, the empty levels are found at four special k-points. A line's energy is its level, plus the cost in total energy of the whole hole in the same functional, plus one constant for each method, which puts crystalline ZnO's highest peak at 537.6 eV, the median of seven published spectra, which span 1.1 eV. Lines are Gaussians, 1 eV wide at half height, and there are no vibrations or excitations of a second electron. Everything is for 528 to 548 eV. The edge is where the cross-section first reaches 0.25 Mb, the mean energy is weighted by it, and a peak is a maximum that stands out by 3% of the highest. An initial-state shift is the depth of r²SCAN's 1s level with no hole, less the mean in the perfect cell. For that, the levels of the half of the atoms that lie furthest from the defect are aligned with the perfect cell's. The O is the hydroxyl's, or at a vacancy the one within 4 Å whose level the vacancy changes most, up or down. It's compared with the O at the same site of the perfect film. A film's spectrum would be the mean over all its O. In, Ga and Zn count as bonded to O within 2.65, 2.35 and 2.5 Å, and to H within 2.45, 2.2 and 2.25, and H to O within 1.3.", "film's_making": "The film is modelled by 7 cubic, periodic and stoichiometric cells of 168 atoms, with no surface and no hydrogen of their own. A learned potential cooled each from a melt, at 10 K/ps from 1,900 to 700 K, at no pressure. 1 more of this film's cells was dropped for beginning to crystallise. r²SCAN relaxed the cells to zero pressure, though a cube keeps a shear stress of about 1 GPa, and aged them: it put a vacancy (neutral, and +2) or a proton at each O, or a hydride beside each metal atom, relaxed, undid that and relaxed again, and kept any form that was over 0.04 eV lower with no O–O or metal–metal bond. A wider search can still find lower ones. A sputtered or ALD film isn't made so, and its structure may differ.", "known_errors": "At three sites in r²SCAN with a whole hole, a 3×3×3 mesh in place of the four k-points changed the cross-section by 1% on average, and moved the edge and peaks by at most 0.1 eV, though a faint peak can come or go. No larger cell was tried, and no second code has repeated a spectrum.", "lab_check": "Six measured peaks of crystalline β-Ga₂O₃, In₂O₃ and Mg(OH)₂ were compared with our nearest ones. On the scale that we had fixed beforehand, from the highest peaks of ZnO and MgO, r²SCAN's with a whole hole were 1.0 eV off on average, or 30% of the peaks' spacing, which misses our bar of 15%. That matched different peaks of MgO, so after seeing the spectra we set the scale here on ZnO alone. On it the miss is 0.5 eV (15%) with a whole hole in either functional, which is no fresh test. Half a hole does as well on the oxides, but gives no separate first peak in the hydroxide. The heights weren't checked, and we found no measured spectrum of a film like these or of a defect.", "series": "O K edges: oxygen vacancies in amorphous In–Ga–Zn oxide (In:Ga:Zn = 3:1:2)", "cell": {"name": "cell 6, site 90", "atoms_with_no_defect": "In36 Ga12 Zn24 O96", "side_Å": 12.86, "film's_density_g/cm³": 6.19}, "charge": "0", "metals_about_the_vacant_site_in_the_perfect_film": "In3", "atoms_within_4_Å_of_the_defect_or_described_below,_by_their_numbers_in_this_cell,_xyz_in_Å": "the vacant site: 0.00 0.00 0.00; In 26: 0.21 1.77 0.54; In 9: 1.52 -1.13 -0.32; In 2: -1.69 0.41 -1.45; O 132: -2.07 -1.47 -0.56; O 126: 1.15 2.37 -1.28; O 150: -1.82 2.26 -0.62; O 149: 3.21 0.19 -0.21; O 117: -0.52 0.63 -3.21; O 111: 2.14 -0.76 -2.43; O 159: 0.83 -3.03 -1.22; Zn 65: 1.63 1.18 -2.86; Zn 63: -1.12 -3.05 -1.28; O 130: 2.00 2.35 1.75; O 78: 2.48 -2.40 1.05; O 161: -1.26 0.87 3.46; Zn 57: 3.05 2.34 -0.40; O 102: 2.78 -0.05 2.75; Ga 40: -3.47 -1.71 0.62; O 136: -0.34 3.56 1.64; O 140: -3.51 -0.33 1.88", "O": "atom 117", "is": "the most changed O within 4 Å", "neighbours_(and_how_many_O_each_metal_has)": "Ga at 1.92 Å (5 O), Zn at 2.07 Å (4 O), In at 2.12 Å (4 O), Zn at 2.25 Å (5 O)", "from_the_defect_Å": 3.31, "in_the_perfect_film": "Ga at 1.92 Å (5 O), Zn at 2.07 Å (4 O), In at 2.14 Å (5 O), Zn at 2.22 Å (5 O)", "moved_from_there_Å": 0.01, "initial-state_shift_in_r²SCAN_eV": 0.54, "of_which_the_change_from_the_perfect_film_eV": 0.14, "absorption_in_the_perfect_film": {"cross-section_in_Mb_at_every_0.5_eV_from_528_eV": {"r²SCAN, whole hole": "0.00 0.00 0.00 0.00 0.00 0.01 0.05 0.14 0.27 0.35 0.48 0.67 0.93 1.21 1.35 1.26 0.98 0.78 0.77 0.76 0.63 0.55 0.56 0.61 0.62 0.56 0.49 0.43 0.38 0.33 0.27 0.24 0.25 0.26 0.27 0.30 0.34 0.34 0.32 0.29 0.27", "r²SCAN, half a hole": "0.00 0.00 0.00 0.00 0.01 0.03 0.10 0.19 0.28 0.37 0.47 0.58 0.76 1.02 1.42 1.46 1.15 1.02 1.07 0.96 0.79 0.74 0.79 0.82 0.81 0.75 0.65 0.57 0.48 0.38 0.33 0.32 0.31 0.30 0.33 0.37 0.38 0.37 0.33 0.30 0.31", "LAK, whole hole": "0.00 0.00 0.00 0.00 0.00 0.02 0.06 0.16 0.26 0.34 0.47 0.68 0.94 1.20 1.33 1.23 0.94 0.76 0.75 0.72 0.60 0.53 0.53 0.57 0.59 0.54 0.47 0.41 0.36 0.32 0.27 0.24 0.24 0.25 0.26 0.29 0.34 0.34 0.31 0.28 0.27"}, "peaks_in_eV_(and_Mb)": {"r²SCAN, whole hole": "535.1 (1.35), 539.8 (0.62), 546.2 (0.35)", "r²SCAN, half a hole": "535.3 (1.51), 539.6 (0.82), 545.9 (0.38)", "LAK, whole hole": "535.0 (1.33), 539.9 (0.60), 546.2 (0.35)"}, "edge_eV": {"r²SCAN, whole hole": 531.93, "r²SCAN, half a hole": 531.81, "LAK, whole hole": 531.91}, "mean_energy_eV": {"r²SCAN, whole hole": 538.18, "r²SCAN, half a hole": 538.41, "LAK, whole hole": 538.15}}, "absorption_with_the_defect": {"cross-section_in_Mb_at_every_0.5_eV_from_528_eV": {"r²SCAN, whole hole": "0.00 0.00 0.00 0.00 0.00 0.02 0.12 0.31 0.36 0.31 0.38 0.57 0.85 1.11 1.31 1.23 0.94 0.80 0.77 0.71 0.58 0.53 0.59 0.65 0.67 0.60 0.50 0.43 0.40 0.35 0.29 0.26 0.26 0.26 0.27 0.29 0.33 0.33 0.33 0.31 0.29", "r²SCAN, half a hole": "0.00 0.00 0.00 0.00 0.01 0.06 0.22 0.40 0.38 0.34 0.37 0.53 0.73 1.00 1.36 1.36 1.10 1.01 1.04 0.90 0.71 0.70 0.80 0.87 0.87 0.77 0.65 0.59 0.50 0.41 0.35 0.32 0.32 0.31 0.32 0.35 0.37 0.37 0.35 0.32 0.32", "LAK, whole hole": "0.00 0.00 0.00 0.00 0.00 0.03 0.14 0.32 0.33 0.30 0.39 0.58 0.84 1.09 1.30 1.19 0.90 0.77 0.74 0.68 0.56 0.51 0.56 0.62 0.64 0.58 0.48 0.41 0.39 0.34 0.28 0.25 0.25 0.26 0.27 0.29 0.32 0.33 0.32 0.30 0.29"}, "peaks_in_eV_(and_Mb)": {"r²SCAN, whole hole": "531.8 (0.37), 535.1 (1.33), 539.9 (0.67), 546.4 (0.33)", "r²SCAN, half a hole": "531.6 (0.41), 535.2 (1.43), 539.7 (0.88), 546.4 (0.37)", "LAK, whole hole": "531.7 (0.35), 535.1 (1.31), 539.9 (0.64), 546.4 (0.33)"}, "edge_eV": {"r²SCAN, whole hole": 531.34, "r²SCAN, half a hole": 531.06, "LAK, whole hole": 531.28}, "mean_energy_eV": {"r²SCAN, whole hole": 538.23, "r²SCAN, half a hole": 538.39, "LAK, whole hole": 538.2}}, "change_from_the_perfect_film_eV": {"edge": {"r²SCAN, whole hole": -0.59, "r²SCAN, half a hole": -0.75, "LAK, whole hole": -0.64}, "mean energy": {"r²SCAN, whole hole": 0.05, "r²SCAN, half a hole": -0.02, "LAK, whole hole": 0.06}}, "run_times": ["r²SCAN ground state, with core levels and field gradients, in VASP, 2 runs (167 to 168 atoms): 664 to 914 s each on 16 vCPUs (AMD EPYC, Intel Xeon).", "r²SCAN single point with a core hole, and its absorption at that density, in VASP, 2 runs (167 to 168 atoms): 1,487 to 2,348 s each on 16 vCPUs (AMD EPYC).", "r²SCAN single point with half a core hole, and its absorption at that density, in VASP, 2 runs (167 to 168 atoms): 1,384 to 2,614 s each on 16 vCPUs (AMD EPYC, Intel Xeon).", "LAK single point with a core hole, and its absorption at that density, in VASP, 2 runs (167 to 168 atoms): 1,436 to 2,826 s each on 16 vCPUs (AMD EPYC, Intel Xeon).", "LAK ground state, with core levels and field gradients, in VASP, 2 runs (167 to 168 atoms): 551 to 639 s each on 16 vCPUs (AMD EPYC, Intel Xeon)."]}